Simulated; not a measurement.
{"formula": "SrYCuTe2S", "space_group": "Cmcm", "property": "quasiparticle band gap", "method": {"name": "G₀W₀ from r²SCAN with the DFT code's correction for the incomplete basis, without phonons or spin–orbit coupling, but for the values that name the coupling", "program": "The DFT code, with the basis correction from", "known_error": "In our tests on 40 compounds of Cu, G₀W₀ from r²SCAN with the basis correction and the self-energy's diagonal alone missed 26 measured band gaps by 0.3 eV on average (by 14% in the median) and by 0.8 at worst, and was too wide in 6 and too narrow in 20. It lay from 0.19 eV below to 0.78 eV above the 14 measured optical gaps, which excitons can lower, and differed from them by 7% in the median. Spin–orbit coupling was included in those tests."}, "notes": ["For the gap with spin–orbit coupling, each band edge is moved as the coupling moves it in r²SCAN.", "Coordinates of k are in the reciprocal axes of the conventional cell."], "structure": {"cell": {"a": 4.191, "b": 14.253, "c": 10.485}, "sites": [["Sr", "4c", 0, 0.2793, 0.25], ["Y", "4a", 0, 0, 0], ["Cu", "4c", 0, 0.5212, 0.25], ["Te", "8f", 0, 0.3538, 0.5656], ["S", "4c", 0, 0.9357, 0.25]], "relaxed_in": "r²SCAN+rVV10", "starting_structure": "a calculated one from the Open Quantum Materials Database"}, "values": {"band_gap_eV": 1.63, "gap_type": "indirect", "valence_top_at": "Γ", "conduction_bottom_at": "zone-boundary point k = (0, 1, 0)", "least_direct_gap_eV": 2.1, "least_direct_gap_at": "zone-boundary point k = (0, 1, 0)", "numerical_error_eV": 0.25, "quasiparticle_weight_at_valence_top": 0.75, "quasiparticle_weight_at_conduction_bottom": 0.78, "gap_between_the_same_states_in_r²SCAN_eV": 0.83, "gap_between_the_same_states_with_bare_exchange_eV": 7.4, "band_gap_with_spin_orbit_eV": 1.5, "least_direct_gap_with_spin_orbit_eV": 1.98}, "ground_state": {"method": "r²SCAN+rVV10", "program": "dft", "energy_above_hull_meV_per_atom": 25, "band_gap_eV": 0.8, "band_gap_with_spin_orbit_eV": 0.67, "magnetic_order": "none"}, "notes_on_the_results": {"notes": ["G₀W₀ starts from r²SCAN without rVV10, whose gap on this structure is 0.83 eV.", "On 48 k-points, with the screening and the empty bands cut off at 100 eV, G₀W₀'s gap is an unconverged 1.30 eV between the final edge states. Extrapolating the mesh, from 24 and 48 points, changes that by +0.01 eV. The DFT code's own correction for the incomplete basis, taken from two further runs on that finer mesh, one without it and one with it and with the program's own choice of bands and screening cutoff, changes it by +0.32 eV. The numerical error is about ±0.25 eV, mostly from the basis. The basis's share of that error isn't measured for this crystal, but is taken as 40% of the correction, and at least 0.25 eV.", "The compact d levels of Cu converge very slowly with the basis in GW, so where they form a band edge, the gap rests on the DFT code's correction for that basis, and may be off by a few tenths of an eV.", "As is usual, this G₀W₀ takes only the self-energy's diagonal, and linearises the quasiparticle equation. The weights Z are from the runs without the basis correction.", "The DFT code gives the quasiparticle levels and their correction for the basis, and our own scripts extrapolate them in k-points and interpolate them onto a denser mesh of k-points."]}, "run_times": {"this_property": ["G₀W₀@r²SCAN quasiparticle energies with their ground state, 2 runs (12 atoms, 789 bands, 100 eV screening cutoff): 43 s (24 k-points) and 60 s (48 k-points) on 16 vCPUs (Intel Xeon).", "r²SCAN+rVV10 single point with band energies (12 atoms, 96 k-points, bands at 11 k-points): 19 s on 4 vCPUs (Intel Xeon).", "G₀W₀@r²SCAN quasiparticle energies without the basis correction, with their ground state (12 atoms, 48 k-points, 789 bands, 100 eV screening cutoff): 10 min on 4 vCPUs (Intel Xeon).", "G₀W₀@r²SCAN quasiparticle energies with the basis correction, with their ground state (12 atoms, 48 k-points, 476 bands, 100 eV screening cutoff): 7.9 min on 4 vCPUs (Intel Xeon).", "r²SCAN single point, 2 runs (12 atoms): 12 s (48 k-points) and 19 s (144 k-points) on 4 vCPUs (AMD EPYC).", "r²SCAN single point with band energies (12 atoms, 96 k-points, bands at 99 k-points): 17 s on 16 vCPUs (AMD EPYC).", "r²SCAN single point with band energies (12 atoms, 96 k-points, bands at 8 k-points): 15 s on 4 vCPUs (AMD EPYC).", "r²SCAN+SOC single point with band energies (12 atoms, 81 k-points, with a search for the band edges over many further k-points): 30 s on 16 vCPUs (Intel Xeon).", "Together these used 1.9 vCPU-hours."]}}